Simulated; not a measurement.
{"formula": "Na2NpSnS4", "space_group": "P2/m", "property": "magnetic ground state among collinear orders", "method": {"name": "r²SCAN", "program": "dft", "known_error": "On compounds of Ce, Yb and the actinides in our tests, it told rightly whether a magnet has a net moment or is an antiferromagnet in 29 of 41, and gave moments to 30 of 43 that have no magnetic order."}, "notes": ["The moments are spins alone, and a site's is that within a sphere whose radius is about 0.4 of its atom's shortest bond.", "A label such as S1 counts that element's sites, in the structure's order.", "The values with spin–orbit coupling rest on a further run, with no atom moved and the spins started along c. All the others leave it out. A small change in an actinide's spin doesn't show that the coupling matters little.", "A partly filled 5f shell has several states in r²SCAN, and a calculation can end in one that is up to 0.1 eV per atom above the lowest, with another gap and another ranking of the magnetic orders.", "The moments on neptunium are the spins alone, without the orbital moment, which opposes the spin and is usually as large or larger. The real moments on neptunium, and their order, may be quite different, or they may vanish.", "r²SCAN puts the filled 5f levels of neptunium too high and the empty ones too low, so the real gap may be much wider than r²SCAN's."], "caution": "Some of these results are doubtful; see the notes after them.", "structure": {"cell": {"a": 6.904, "b": 4.053, "c": 7.175, "beta": 109.34}, "sites": [["Na", "1a", 0, 0, 0], ["Na", "1f", 0, 0.5, 0.5], ["Np", "1e", 0.5, 0.5, 0], ["Sn", "1g", 0.5, 0, 0.5], ["S", "2m", 0.272, 0, 0.7682], ["S", "2n", 0.2717, 0.5, 0.2354]], "relaxed_in": "r²SCAN", "starting_structure": "a calculated one from the Alexandria database"}, "values": {"magnetic_order": "antiferromagnetic", "kind_of_order_is_decided_in_this_method": true, "net_moment_μB_per_formula_unit": 0.0, "site_moments_μB": {"Np": [3.0, -3.0], "S1": [0.05, -0.05], "S2": [0.05, -0.05]}, "with_spin_orbit": {"sizes_of_spin_moments_μB": {"Np": 2.83}}, "without_it_on_the_same_k_points": {"sizes_of_spin_moments_μB": {"Np": 3.0}}, "list_of_orders": [{"order": "the ground state's order (spins opposed in none of the Np–Np pairs at 4.05 Å, all at 6.90 Å and all at 7.18 Å)", "energy_meV_per_magnetic_atom": -3.1}, {"order": "spins opposed in none of the Np–Np pairs at 4.05 Å, none at 6.90 Å and all at 7.18 Å", "energy_meV_per_magnetic_atom": -3.0}, {"order": "spins opposed in none of the Np–Np pairs at 4.05 Å, all at 6.90 Å and none at 7.18 Å", "energy_meV_per_magnetic_atom": 0.0}, {"order": "parallel spins", "energy_meV_per_magnetic_atom": 0}, {"order": "spins opposed in all of the Np–Np pairs at 4.05 Å, none at 6.90 Å and all at 7.18 Å", "energy_meV_per_magnetic_atom": 8.1}]}, "ground_state": {"method": "r²SCAN", "program": "dft", "energy_above_hull_meV_per_atom": 37}, "notes_on_the_results": {"notes": ["By their coarse meshes of k-points, the list's energies can be several meV off.", "Spins are parallel out to 4.05 Å, and opposed in all of the Np–Np pairs at 6.90 Å and in all at 7.18 Å. The spins form alternating (1 0 −1) layers, 5.7 Å apart.", "This is the lowest state found from nine collinear starts. The list's distances and energies, per Np, are from rougher runs with fewer k-points, on the structure relaxed from parallel spins. With the full k-points, and relaxed only where that promised a gain, this state lies 3.1 meV per Np below parallel spins. Relaxing this order promised next to no gain, so its structure is the one to which the parallel start relaxed. The list leaves out further states, from +8.4 up."]}}